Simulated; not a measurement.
{"formula": "Tb3CuAl3Ge2", "space_group": "P-62m", "property": "Bader charges", "method": {"name": "r²SCAN, with Bader's analysis of the density", "program": "our DFT code", "known_error": "In our tests on ten compounds of lanthanides with 4f in the core, our DFT code's charge on the lanthanide was 0.03 to 0.08 e higher than VASP's, and no other element's differed by more."}, "notes": ["A Bader charge is not an oxidation state: in a salt it's usually smaller, and in an alloy it also counts how the atoms share the space.", "Our own script averages the atoms' charges, and gives any maximum of the density on a bond between two like atoms of a non-metal or metalloid to those atoms.", "Electrons between the atoms, as in an electride, count as an atom's unless the density has a maximum there.", "The remaining notes are on the crystal's structure and ground state.", "Tb is calculated as trivalent, with its 4f electrons held in the core, so their moment and levels are left out. Its PAW file is pslibrary's, regenerated with an added f projector that was set by agreement with VASP."], "values": {"mean_charges_e": {"Tb": 1.42, "Cu": -1.66, "Al": 0.48, "Ge": -2.02}, "mean_basin_volumes_Å3": {"Tb": 17.6, "Cu": 21.3, "Al": 15.4, "Ge": 28.3}}, "structure": {"cell": {"a": 6.994, "c": 4.176}, "sites": [["Tb", "3f", 0.4024, 0, 0], ["Cu", "1a", 0, 0, 0], ["Al", "3g", 0.7696, 0, 0.5], ["Ge", "2d", "1/3", "2/3", 0.5]], "relaxed_in": "r²SCAN", "starting_structure": "a calculated one from the Open Quantum Materials Database"}, "ground_state": {"method": "r²SCAN", "program": "our DFT code", "energy_above_hull_meV_per_atom": 0, "magnetic_order_without_4f_moments": "none"}, "run_times": {"this_property": ["Our DFT code, r²SCAN single point with Bader charges (9 atoms, 588 k-points): 36 s on 4 vCPUs (AMD EPYC)."]}}